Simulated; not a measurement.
{"formula": "Mg2ZnN2", "space_group": "C2/m", "property": "band gap", "method": {"name": "HSE06, without phonons or spin–orbit coupling, but for the values that name the coupling", "program": "dft", "known_error": "In our tests on 150 semiconductors to which it gave 1 to 4 eV, HSE06 missed the measured gap by 0.3 eV on average, and was up to about 1 eV too narrow in ionic ones."}, "caution": "The crystal's structure or ground state is in some doubt; see the notes after the results.", "structure": {"cell": {"a": 11.135, "b": 3.872, "c": 7.379, "beta": 123.53}, "sites": [["Mg", "4i", 0.0535, 0, 0.2299], ["Mg", "4i", 0.3368, 0, 0.999], ["Zn", "4i", 0.3595, 0, 0.3826], ["N", "4i", 0.18, 0, 0.0995], ["N", "4i", 0.476, 0, 0.6911]], "relaxed_in": "r²SCAN", "starting_structure": "a calculated one from the Alexandria database"}, "values": {"band_gap_eV": 1.71, "gap_type": "direct", "valence_top_at": "Γ", "conduction_bottom_at": "Γ", "least_direct_gap_eV": 1.71, "band_gap_with_spin_orbit_eV": 1.71}, "ground_state": {"method": "r²SCAN", "program": "dft", "energy_above_hull_meV_per_atom": 67, "band_gap_eV": 1.06, "magnetic_order": "none"}, "notes_on_the_results": {"notes": ["Spin–orbit coupling doesn't change the gap in r²SCAN on this structure, and so is taken not to change HSE06's.", "The remaining notes are on the crystal's structure and ground state.", "The crystal lies 67 meV per atom above another structure of this formula, one from our own calculations in space group I4/mmm."]}, "run_times": {"this_property": ["HSE06 single point with band energies (10 atoms, 135 k-points, bands at 6 k-points): 32 s on 16 vCPUs (AMD EPYC).", "r²SCAN+SOC single point with band energies (10 atoms, 72 k-points, with a search for the band edges over many further k-points): 8 s on 16 vCPUs (AMD EPYC).", "Together these used 11 vCPU-minutes.", "Of these, the runs added for a study of the band edges with spin–orbit coupling (methods run: r²SCAN+SOC) used 2.1 vCPU-minutes.", "A calculation may also rest on runs that weren't added for it."]}}